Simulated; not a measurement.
{"material": "amorphous SiO₂/largely crystalline HfO₂ with an oxide layer of Th, at 3.6×10¹⁴ cations/cm²", "family": "thinner and thicker dipole layers between amorphous silica and largely crystalline hafnia", "design": {"dopant": "Th", "codopant": null, "share": 50, "cations": 4}, "added_cations_1e14_per_cm2": {"Th": 3.63}, "method": "Learned potentials made this structure. NEP89 quenched the two films, and PET-MAD relaxed them, and then, with every mass set to 25 u, melted the middle of the stack at 5000 K, held it at 3200 K for 4.5 ps, cooled it to 1400 K in 9 ps and then to 100 K, and relaxed it. r²SCAN at 500 eV (PAW, Γ point, dipole correction) then relaxed it for up to 12 steps, towards 0.12 eV/Å. Atoms tagged 0 stayed where the potentials put them, and those tagged 2 moved as one body. The undoped stacks' and crystalline oxides' values were calculated beforehand in the DFT code, with the same PAW files. A threshold shift is the vacuum step of a blank, which is the same stack with a layer of HfO₂, less this stack's. The blank's layer has as many cations as this one. What HSE06 adds to the blank is taken from a blank with eight. No cell was tested for whether bonds still join the silica to the hafnia.", "check_against_measurements": "At this dose the method failed its check. With La, Al and Y, mean shifts from the blank were 0.165 V off, where predicting no shift gives 0.166, though the three came out in the measured order. From the stack with no layer, which wasn't the check's zero, they were 0.05 V off. The measured values were interpolated or scaled from other doses, and the other elements and quantities are unchecked at this one. No measured shift was compared for Th.", "limits": "There is no silicon channel, gate metal or fixed charge, and the layer was put at the interface by hand. The potentials have no explicit long-range electrostatics. PET-MAD's energies favour large dipoles more than r²SCAN's do, so it probably exaggerates differences between layers. The slab's free faces can set its gap. The melt's height is fixed by an assumed volume for each oxide, which the added thickness mostly repeats.", "note": "This is one small glass. Its step scatters from glass to glass by 0.6 to 1.2 V, depending on the layer, so only the mean of many is a prediction. A state's shares are as the DFT code divides it among the atoms, and another division would give other shares.", "zero_of_the_shifts": "The blank only adds HfO₂ to HfO₂, which should shift nothing, yet its vacuum step lies 0.21 ± 0.05 V from that of the stack with no layer, for an unknown cause. So the zero of these shifts is unsure by about that much, and those from the blank were mostly more negative than the measured ones.", "threshold_shift_of_all_cells_V": {"mean": -0.391, "standard_error": 0.071, "cells": 128, "mean_from_the_stack_with_no_layer": -0.178}, "r2SCAN": {"vacuum_step_hafnia_less_silica_eV": -0.71, "slab_gap_eV": 4.022, "highest_filled_state_shares": {"O": 0.96, "Si": 0.0, "Hf": 0.04, "Th": 0.0}, "lowest_empty_state_shares": {"O": 0.37, "Si": 0.0, "Hf": 0.44, "Th": 0.19}, "threshold_shift_V": -0.95, "largest_force_left_eV_per_angstrom": 0.075, "dopants": {"Th": {"effective_coordination_number": 6.82, "oxygen_bond_angstrom": 2.417, "share_of_its_oxygens_on_Si": 0.5, "share_of_its_oxygens_on_Hf": 0.77}}, "Si_O_Si_bridges": 42, "oxygens_on_one_Si": 14, "O_O_bonds": 0}, "structure_from_the_learned_potentials": {"cell_angstrom": [10.5, 10.5, 28.0], "elements": "O Si O O O O Si O O O Si O O O Si O O Si O Si O Si O O O Si O Si Si O Si Si O O O O Si O O O O O Si O O O O O Si Si Si Si O O O O O O O O Si O O Si Si Si O O Si O Si O O Hf O Hf Hf Hf Hf O Hf O Hf Hf O O Hf O Hf O Hf O Hf O O Hf O O O Hf O Hf O O O O O O O O O O Hf O O O O O O O O O O O Hf Hf Hf O Hf O O Hf O O O O Hf O Hf O Hf O O O O O O Th O Th O O Th Th O O", "tags": "010100001001101001000101011101000010001111011110110101011011111010010011112211221221121212112222111112212221122121222111122212211112121112222121111111111111", "positions_angstrom": [[2.121, 7.28, 5.27], [6.502, 8.616, 9.981], [10.264, 1.556, 8.005], [7.221, 0.883, 14.294], [2.691, 8.242, 7.759], [8.355, 8.876, 6.824], [4.831, 10.38, 6.154], [0.05, 10.174, 6.044], [9.62, 1.514, 14.772], [6.27, 8.581, 8.392], [0.687, 0.964, 6.781], [3.005, 8.906, 11.268], [1.48, 2.545, 9.934], [10.127, 7.461, 5.641], [2.488, 7.398, 11.062], [0.096, 8.623, 8.057], [5.405, 4.219, 6.42], [5.189, 5.925, 10.232], [1.073, 3.748, 7.61], [0.381, 2.865, 8.764], [3.674, 9.359, 5.575], [9.472, 4.081, 11.06], [3.021, 3.514, 5.747], [6.223, 7.127, 10.527], [0.8, 4.905, 5.286], [2.922, 4.217, 13.559], [1.993, 5.162, 14.499], [0.358, 5.331, 15.165], [0.868, 6.426, 5.854], [8.131, 3.938, 11.928], [1.425, 3.586, 6.034], [3.498, 0.993, 8.376], [4.831, 1.484, 5.68], [4.603, 10.494, 7.746], [6.821, 3.616, 16.263], [6.742, 6.724, 6.663], [9.913, 8.779, 6.595], [4.023, 2.496, 7.978], [3.465, 0.696, 9.982], [4.188, 5.295, 13.53], [1.797, 1.325, 12.386], [7.948, 9.052, 10.557], [6.857, 8.356, 6.906], [5.56, 4.828, 11.382], [3.682, 6.426, 10.598], [9.616, 3.602, 9.508], [5.923, 3.384, 13.748], [1.055, 6.288, 7.472], [5.702, 4.845, 13.013], [8.438, 9.048, 12.108], [1.317, 7.613, 8.362], [10.466, 6.585, 12.305], [0.813, 2.128, 5.631], [9.624, 7.957, 12.249], [2.126, 0.716, 7.524], [6.301, 9.271, 16.147], [4.304, 0.183, 12.64], [6.137, 9.443, 5.91], [10.429, 3.083, 11.941], [1.364, 7.372, 9.918], [4.024, 10.149, 11.102], [2.386, 3.896, 12.07], [3.368, 2.817, 14.224], [5.452, 5.758, 7.033], [8.751, 0.326, 14.132], [3.242, 7.932, 6.242], [4.287, 6.706, 6.426], [5.464, 9.666, 10.608], [4.372, 2.923, 6.435], [5.309, 5.519, 8.64], [1.44, 2.65, 11.565], [1.596, 6.915, 12.341], [1.876, 1.161, 15.833], [9.727, 9.266, 18.566], [2.62, 3.482, 20.709], [4.37, 4.897, 21.195], [5.385, 6.297, 18.075], [2.254, 0.479, 17.81], [4.37, 10.144, 21.208], [6.125, 6.009, 20.914], [5.93, 9.937, 18.015], [9.619, 3.479, 20.713], [0.87, 4.894, 21.195], [0.399, 8.99, 15.705], [4.614, 8.293, 14.168], [2.62, 0.757, 20.912], [0.299, 2.439, 16.339], [4.369, 8.77, 22.68], [5.086, 2.609, 15.615], [7.866, 3.521, 22.668], [5.72, 9.922, 14.127], [6.891, 5.706, 13.735], [9.621, 2.228, 22.297], [2.619, 8.73, 20.725], [4.367, 3.525, 22.666], [0.871, 10.142, 21.208], [9.108, 5.489, 15.834], [3.87, 3.495, 16.797], [4.718, 8.089, 18.482], [2.6, 4.203, 18.267], [7.783, 4.644, 19.002], [7.872, 4.894, 21.198], [0.87, 6.328, 22.726], [9.158, 2.665, 17.455], [4.371, 1.086, 22.725], [6.117, 3.484, 20.711], [6.118, 8.732, 20.725], [0.532, 7.541, 18.802], [0.925, 4.901, 19.166], [0.871, 1.084, 22.727], [0.873, 3.523, 22.666], [9.351, 8.072, 17.028], [2.621, 7.475, 22.304], [7.282, 6.802, 17.687], [7.876, 6.328, 22.728], [9.62, 0.751, 20.917], [6.122, 0.757, 20.914], [6.066, 1.408, 17.486], [1.127, 9.989, 19.162], [2.966, 6.293, 17.634], [9.131, 9.39, 14.833], [9.622, 6.007, 20.91], [9.618, 8.728, 20.723], [4.37, 6.33, 22.724], [7.35, 2.935, 18.035], [7.869, 10.142, 21.21], [6.121, 2.232, 22.296], [5.272, 6.39, 16.1], [2.483, 7.945, 18.727], [0.01, 3.692, 14.749], [2.313, 8.931, 16.967], [2.621, 2.233, 22.294], [0.799, 6.973, 15.595], [2.619, 6.009, 20.91], [4.42, 4.806, 19.085], [4.493, 0.689, 15.192], [2.702, 0.695, 14.029], [7.871, 1.083, 22.73], [9.622, 7.475, 22.304], [0.871, 8.77, 22.68], [6.122, 7.478, 22.306], [7.808, 9.963, 18.917], [7.866, 8.769, 22.682], [1.623, 2.349, 18.077], [7.182, 8.774, 13.153], [4.021, 0.014, 18.691], [10.082, 5.806, 13.664], [8.317, 3.676, 14.137], [9.011, 0.02, 12.537], [3.236, 7.119, 15.262], [0.865, 4.551, 16.721], [0.015, 10.49, 17.092], [7.476, 7.264, 15.501], [9.653, 5.758, 18.112], [10.047, 5.608, 11.085], [1.83, 9.385, 14.346]]}, "structure_after_r2SCAN": {"cell_angstrom": [10.5, 10.5, 28.0], "elements": "O Si O O O O Si O O O Si O O O Si O O Si O Si O Si O O O Si O Si Si O Si Si O O O O Si O O O O O Si O O O O O Si Si Si Si O O O O O O O O Si O O Si Si Si O O Si O Si O O Hf O Hf Hf Hf Hf O Hf O Hf Hf O O Hf O Hf O Hf O Hf O O Hf O O O Hf O Hf O O O O O O O O O O Hf O O O O O O O O O O O Hf Hf Hf O Hf O O Hf O O O O Hf O Hf O Hf O O O O O O Th O Th O O Th Th O O", "tags": "010100001001101001000101011101000010001111011110110101011011111010010011112211221221121212112222111112212221122121222111122212211112121112222121111111111111", "positions_angstrom": [[2.121, 7.28, 5.27], [6.55, 8.608, 9.968], [10.264, 1.556, 8.005], [7.31, 0.87, 14.143], [2.691, 8.242, 7.759], [8.355, 8.876, 6.824], [4.831, 10.38, 6.154], [0.05, 10.174, 6.044], [9.699, 1.506, 14.63], [6.27, 8.581, 8.392], [0.687, 0.964, 6.781], [3.127, 8.884, 11.213], [1.479, 2.531, 9.912], [10.127, 7.461, 5.641], [2.555, 7.402, 11.027], [0.096, 8.623, 8.057], [5.405, 4.219, 6.42], [5.212, 5.92, 10.215], [1.073, 3.748, 7.61], [0.381, 2.865, 8.764], [3.674, 9.359, 5.575], [9.493, 4.122, 10.996], [3.021, 3.514, 5.747], [6.212, 7.141, 10.538], [0.8, 4.905, 5.286], [3.022, 4.184, 13.461], [2.104, 5.128, 14.41], [0.459, 5.292, 15.04], [0.868, 6.426, 5.854], [8.144, 4.002, 11.837], [1.425, 3.586, 6.034], [3.498, 0.993, 8.376], [4.831, 1.484, 5.68], [4.603, 10.494, 7.746], [6.894, 3.627, 16.134], [6.742, 6.724, 6.663], [9.913, 8.779, 6.595], [4.023, 2.496, 7.978], [3.487, 0.698, 9.971], [4.29, 5.254, 13.426], [1.774, 1.321, 12.342], [8.04, 8.983, 10.459], [6.857, 8.356, 6.906], [5.617, 4.774, 11.288], [3.696, 6.378, 10.566], [9.61, 3.613, 9.458], [6.028, 3.34, 13.63], [1.055, 6.288, 7.472], [5.808, 4.797, 12.911], [8.544, 9.033, 12.004], [1.317, 7.613, 8.362], [10.561, 6.573, 12.214], [0.813, 2.128, 5.631], [9.736, 7.955, 12.177], [2.126, 0.716, 7.524], [6.407, 9.275, 15.975], [4.365, 0.227, 12.56], [6.137, 9.443, 5.91], [10.428, 3.119, 11.898], [1.396, 7.412, 9.918], [4.108, 10.153, 11.048], [2.417, 3.883, 11.997], [3.483, 2.783, 14.098], [5.452, 5.758, 7.033], [8.841, 0.317, 13.984], [3.242, 7.932, 6.242], [4.287, 6.706, 6.426], [5.578, 9.724, 10.588], [4.372, 2.923, 6.435], [5.309, 5.519, 8.64], [1.435, 2.654, 11.537], [1.686, 6.91, 12.313], [1.97, 1.17, 15.702], [9.821, 9.325, 18.37], [2.721, 3.548, 20.497], [4.471, 4.962, 20.983], [5.516, 6.322, 17.899], [2.397, 0.508, 17.66], [4.471, 10.209, 20.996], [6.225, 6.074, 20.702], [6.045, 9.923, 17.856], [9.72, 3.544, 20.501], [0.971, 4.96, 20.983], [0.51, 8.971, 15.557], [4.749, 8.267, 13.966], [2.721, 0.822, 20.7], [0.368, 2.398, 16.239], [4.47, 8.835, 22.468], [5.189, 2.561, 15.504], [7.967, 3.587, 22.456], [5.792, 9.927, 14.001], [6.971, 5.687, 13.625], [9.722, 2.293, 22.085], [2.72, 8.796, 20.513], [4.468, 3.59, 22.454], [0.972, 10.208, 20.996], [9.198, 5.474, 15.691], [3.955, 3.428, 16.669], [4.819, 8.112, 18.267], [2.684, 4.215, 18.096], [7.865, 4.7, 18.794], [7.973, 4.96, 20.986], [0.971, 6.394, 22.514], [9.206, 2.649, 17.314], [4.472, 1.151, 22.513], [6.218, 3.55, 20.499], [6.219, 8.797, 20.513], [0.629, 7.596, 18.627], [1.046, 4.985, 18.978], [0.972, 1.15, 22.515], [0.974, 3.588, 22.454], [9.453, 8.098, 16.862], [2.721, 7.541, 22.092], [7.388, 6.878, 17.52], [7.977, 6.394, 22.516], [9.721, 0.817, 20.705], [6.223, 0.822, 20.702], [6.16, 1.402, 17.305], [1.226, 10.044, 18.964], [3.062, 6.311, 17.429], [9.254, 9.388, 14.668], [9.722, 6.072, 20.698], [9.719, 8.793, 20.511], [4.471, 6.395, 22.512], [7.41, 2.949, 17.906], [7.97, 10.207, 20.998], [6.222, 2.298, 22.083], [5.389, 6.408, 15.932], [2.573, 7.943, 18.549], [0.114, 3.651, 14.64], [2.407, 8.96, 16.806], [2.722, 2.298, 22.082], [0.891, 6.949, 15.444], [2.72, 6.074, 20.698], [4.518, 4.844, 18.89], [4.558, 0.64, 15.102], [2.766, 0.687, 13.923], [7.972, 1.149, 22.518], [9.723, 7.54, 22.092], [0.971, 8.835, 22.468], [6.223, 7.543, 22.094], [7.916, 10.03, 18.734], [7.966, 8.834, 22.47], [1.701, 2.355, 17.946], [7.295, 8.761, 13.047], [4.156, 0.04, 18.55], [10.182, 5.743, 13.534], [8.423, 3.623, 14.043], [9.096, 0.024, 12.385], [3.346, 7.113, 15.098], [0.944, 4.542, 16.594], [0.09, 10.528, 16.892], [7.554, 7.279, 15.313], [9.752, 5.798, 17.939], [10.13, 5.626, 10.973], [1.946, 9.353, 14.202]]}, "run_times": ["melt and quench of 2 cells with the learned potential PET-MAD, 64 runs (156 atoms): 2,173 to 4,870 s each on 4 vCPUs (AMD EPYC, Intel Xeon).", "r²SCAN relaxation, 128 runs (156 atoms): 116 to 802 s each on 16 vCPUs (AMD EPYC, Intel Xeon).", "HSE06 single point, 4 runs (156 atoms): 356 to 681 s each on 16 vCPUs (AMD EPYC, Intel Xeon)."]}